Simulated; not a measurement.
{"formula": "Zr6RuZn5", "space_group": "Cmmm", "property": "orbital make-up of the electronic states", "method": {"name": "r²SCAN, with Löwdin's projections of the states", "program": "our DFT code", "known_error": "In our tests on 61 crystals, our DFT code and VASP agreed within 0.05 eV on a centre and 1 point on a share nine times in ten, but another choice of orbitals often changes a share by 10 to 60% of itself, and typically moves a centre by 0.1 eV, or by 0.3 for an early metal's d and 0.7 for a metal's p."}, "notes": ["Our DFT code projects the states on free atoms' orbitals, made orthogonal by Löwdin's method, and our own script averages over energy, so counts and shares are approximate.", "A shell's centre is the mean energy of the middle 80% of its filled states, over all its element's atoms, and its marks are the means around their 10% and 90% points. Its count includes its share of the bonds, so a formally empty shell has one too.", "In our tests against measurement (in arXiv:1505.05245 and arXiv:2007.11150), r²SCAN put the d states of Zn and Cd 1.6 to 3.2 eV too high.", "Energies are from the Fermi level, and states are counted down to −12 eV, or −17 for Zr 4d and Zn 3d. A shell may have gaps between its marks, so its centre is a mean and needn't be a level. Weight in a distant band can pull a mark far out, and the centre too.", "Densities of states are of both spins, and are converged to about 5%, except beside narrow peaks and in dips. Those at the Fermi level are averaged over about 0.1 eV, so beside a steep edge they take in its tail.", "The rest of the states lies in shells that aren't named, such as most elements' outer s, or in no orbital, as between the atoms. Most metals' empty p shells aren't projected on, so their neighbours' counts and shares take in part of that weight."], "structure": {"cell": {"a": 4.681, "b": 14.036, "c": 6.642}, "sites": [["Zr", "4k", 0, 0, 0.2486], ["Zr", "8n", 0, 0.3357, 0.2472], ["Ru", "2b", 0.5, 0, 0], ["Zn", "2c", 0.5, 0, 0.5], ["Zn", "4i", 0, 0.1663, 0], ["Zn", "4j", 0, 0.1704, 0.5]], "relaxed_in": "r²SCAN", "starting_structure": "a calculated one from the Alexandria database"}, "values": {"filled_shells": {"Zr 4d": {"electrons_per_atom": 3.4, "centre_eV": -1.98, "lower_mark_eV": -5.0, "upper_mark_eV": -0.5}, "Ru 4d": {"electrons_per_atom": 7.3, "centre_eV": -2.75, "lower_mark_eV": -3.7, "upper_mark_eV": -1.7}, "Zn 3d": {"electrons_per_atom": 9.9, "centre_eV": -7.41, "lower_mark_eV": -7.6, "upper_mark_eV": -7.2}}, "states_at_the_fermi_level_per_eV_per_atom": 0.22, "mean_states_per_eV_per_atom_in_ranges_from_the_fermi_level": {"−1.5 to 0 eV": 0.69, "−0.3 to 0 eV": 0.37, "0 to 0.3 eV": 0.3, "0 to 1.5 eV": 0.84}, "shares_at_the_fermi_level_percent": {"Zr 4d": 76, "Ru 4d": 9, "Zn 3d": 1, "the rest": 14}, "states_at_the_fermi_level_per_eV_per_atom_of_its_element": {"Zr 4d": 0.33, "Ru 4d": 0.23, "Zn 3d": 0.004}}, "ground_state": {"method": "r²SCAN", "program": "our DFT code", "energy_above_hull_meV_per_atom": 22, "magnetic_order": "none"}, "notes_on_the_results": {"notes": ["Within 1.5 eV of the Fermi level the density of states, per eV and atom and averaged over about 0.1 eV, is highest (1.30) at +0.80 eV. Within 1.5 eV of the Fermi level it is lowest (0.20) at −0.05 eV."]}, "run_times": {"this_property": ["Our DFT code, r²SCAN single point with density of states (12 atoms, 384 k-points, 2,250-point k-mesh for the density of states): 52 s on 16 vCPUs (AMD EPYC)."]}}